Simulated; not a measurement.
{"formula": "Sr2Pt3ZnSn4", "space_group": "P-4m2", "property": "electric field gradients and quadrupole couplings", "method": {"name": "r²SCAN", "program": "dft", "known_error": "In our tests on 74 crystals, 83 quadrupole couplings of various elements lay typically 10% from the measured ones, and within 25% four times in five, though small ones can be far off."}, "notes": ["Spin–orbit coupling is left out, which can move the gradients at and beside Pt and Sn. In our tests it moved some heavy elements' by next to nothing, and Bi's in Bi₂Se₃ by over half."], "caution": "Some of these results are doubtful; see the notes after them.", "values": {"sites": null}, "structure": {"cell": {"a": 4.609, "c": 10.954}, "sites": [["Sr", "2g", 0, 0.5, 0.2453], ["Pt", "1a", 0, 0, 0], ["Pt", "2g", 0, 0.5, 0.6264], ["Zn", "1b", 0.5, 0.5, 0], ["Sn", "1c", 0.5, 0.5, 0.5], ["Sn", "1d", 0, 0, 0.5], ["Sn", "2g", 0, 0.5, 0.8689]], "relaxed_in": "r²SCAN", "starting_structure": "a calculated one from the Alexandria database"}, "ground_state": {"method": "r²SCAN", "program": "dft", "energy_above_hull_meV_per_atom": 23, "magnetic_order": "none"}, "notes_on_the_results": {"notes": ["The gradients are for atoms at rest. Vzz is the tensor's principal value of largest size, in 10²¹ V/m², and η its asymmetry. A site's number counts its element's sites in the structure's order. None is given as a value, since a gradient at Pt didn't settle.", "The gradient at Pt1 didn't settle, since its Vzz of about −0.24 changes by 0.10 on a coarser mesh of k-points.", "At Pt2, Vzz = −4.22 along c (towards a neighbouring Sn) and η = 0.50. A coarser mesh of k-points changes it by 5%.", "By Löwdin's projections, Pt2's d orbitals hold 9.09 electrons, and dxy + dx²−y² − (dxz + dyz)/2 − dz² is −0.06, with z along the axis of Vzz. These counts move charge from anions to cations, so they compare only between sites with like neighbours, and to about 0.03 electron. A positive imbalance makes Vzz more positive, but uneven p orbitals, which aren't counted, often outweigh it.", "Vzz at other sites: Sr +2.33, Zn −2.13, Sn1 −8.94, Sn2 −8.35, Sn3 −0.77 (with η = 0.82, so of unsure sign).", "At another element's site that isn't called unsure, a coarser mesh of k-points may change the gradient by up to a quarter, or by 0.04 × 10²¹ V/m² where it is small."]}, "run_times": {"this_property": ["r²SCAN single point with electric field gradients (10 atoms, 1,620 k-points, 800 eV cutoff): 96 s on 16 vCPUs (AMD EPYC).", "r²SCAN single point with electric field gradients (10 atoms, 784 k-points, 800 eV cutoff): 2.8 min on 4 vCPUs (AMD EPYC).", "r²SCAN single point (10 atoms, 384 k-points): 42 s on 4 vCPUs (AMD EPYC).", "Together these used 40 vCPU-minutes."]}}